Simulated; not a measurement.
{"formula": "Hg2(H2S)(SH)", "space_group": "P1", "property": "electric field gradients and quadrupole couplings", "method": {"name": "r²SCAN+rVV10", "program": "dft", "known_error": "These runs use's own PAW data, which differ from the ground state's."}, "notes": ["The gradients are for atoms at rest. Vzz is the tensor's principal value of largest size. A coupling is the size of eQVzz/h, for the isotope's tabulated quadrupole moment Q (Stone, IAEA, INDC(NDS)-0833, 2021). A site's number counts its element's sites in the structure's order.", "Spin–orbit coupling is left out, which can move the gradients at and beside Hg. In our tests it moved some heavy elements' by next to nothing, and Bi's in Bi₂Se₃ by over half.", "Our tests had no ²H."], "caution": "The crystal's structure or ground state is in some doubt; see the notes after the results.", "values": {"sites": {"Hg1": {"Vzz_1e21_V_per_m2": 32.5, "asymmetry": 0.31, "Vzz_axis": "at 72° to its shortest bond (to Hg)", "isotope": "201Hg", "quadrupole_coupling_size_MHz": 304, "highest_NQR_line_MHz": 154}, "Hg2": {"Vzz_1e21_V_per_m2": 33.0, "asymmetry": 0.34, "Vzz_axis": "at 78° to its shortest bond (to S)", "isotope": "201Hg", "quadrupole_coupling_size_MHz": 308, "highest_NQR_line_MHz": 157}, "H1": {"Vzz_1e21_V_per_m2": 1.86, "asymmetry": 0.14, "isotope": "2H", "quadrupole_coupling_size_MHz": 0.129, "highest_NQR_line_MHz": 0.101}, "H2": {"Vzz_1e21_V_per_m2": 1.79, "asymmetry": 0.14, "isotope": "2H", "quadrupole_coupling_size_MHz": 0.123, "highest_NQR_line_MHz": 0.097}, "H3": {"Vzz_1e21_V_per_m2": 2.14, "asymmetry": 0.02, "isotope": "2H", "quadrupole_coupling_size_MHz": 0.148, "highest_NQR_line_MHz": 0.111}, "S1": {"Vzz_1e21_V_per_m2": 13.1, "asymmetry": 0.31, "isotope": "33S", "quadrupole_coupling_size_MHz": 21.9, "highest_NQR_line_MHz": 11.1}, "S2": {"Vzz_1e21_V_per_m2": -17.9, "asymmetry": 0.74, "isotope": "33S", "quadrupole_coupling_size_MHz": 30.0, "highest_NQR_line_MHz": 16.3}}}, "structure": {"cell": {"a": 4.63, "b": 5.763, "c": 6.264, "alpha": 58.59, "beta": 79.24, "gamma": 76.13}, "sites": [["Hg", "1a", 0, 0, 0], ["Hg", "1a", 0.4228, 0.2571, 0.0051], ["H", "1a", -0.1161, 0.716, 0.5381], ["H", "1a", 0.5698, 0.0182, 0.5491], ["H", "1a", 0.964, 0.3558, 0.3777], ["S", "1a", 0.2169, 0.4599, 0.3198], ["S", "1a", 0.7361, 0.7806, 0.7138]], "relaxed_in": "r²SCAN+rVV10", "starting_structure": "a calculated one from the Alexandria database"}, "ground_state": {"method": "r²SCAN+rVV10", "program": "dft", "energy_above_hull_meV_per_atom": 112, "magnetic_order": "none"}, "notes_on_the_results": {"notes": ["At H1, H2, H3, S1 and S2, a coarser mesh of k-points may change the gradient by up to a quarter, or by 0.04 × 10²¹ V/m² where it is small.", "We haven't compared a gradient at Hg1 and Hg2 with measurement, so the known error doesn't cover it.", "The remaining notes are on the crystal's structure and ground state.", "The crystal's relaxation moved far from the starting structure."]}, "run_times": {"this_property": ["r²SCAN+rVV10 single point with electric field gradients (7 atoms, 3,024 k-points): 1.9 min on 16 vCPUs (Intel Xeon).", "r²SCAN+rVV10 single point with electric field gradients on a coarser k-mesh as a check (7 atoms, 1,386 k-points): 54 s on 4 vCPUs (Intel Xeon).", "Together these used 34 vCPU-minutes."]}}